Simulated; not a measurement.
{"formula": "Cu2ZnSiTe3S", "space_group": "Cm", "property": "Pockels effect", "method": {"name": "r²SCAN perturbation theory for χ⁽²⁾, the Raman tensors, the Born charges and the vibrations at Γ, in a clamped cell at 0 K and at low optical frequency", "program": "The DFT code, with our own scripts for combining those by Veithen, Gonze and Ghosez's formula", "known_error": "In our tests on three crystals whose gaps in r²SCAN are under 1.5 eV, CdSe's r was 0.9 times the measured one, GaAs's 1.4 times, and CuCl's had the wrong sign."}, "notes": ["r is in Voigt's notation, with x along a, y along b and z normal to both. Symmetry gives the entries that aren't listed, and all change sign in the inverted crystal.", "Each largest value is over all polarisations of the light and directions of the field. The field's sense, which isn't given, is the one that makes r positive, and its parts' signs follow that.", "A field E changes the refractive index n by −n³rE/2.", "Copper's filled 3d levels lie too high in r²SCAN, which often makes the gap far too narrow, so the electrons' response may be several times too large.", "The electrons' and the ions' parts are given for the six largest entries only.", "The values leave out spin–orbit coupling.", "The remaining notes are on the crystal's structure and ground state.", "r²SCAN puts Cu's and Ag's filled d levels too high, so such a compound's gap is typically 0.6 to 1.1 eV too narrow, and can close."], "values": {"largest_r_pm_per_V": 7.03, "largest_n3r_pm_per_V": 230, "largest_n3r_over_the_permittivity_along_the_field_pm_per_V": 18.9, "of_the_largest_r": {"light_polarised": "at θ = 51° from z and φ = 97° from x", "field": "at θ = 55° from z and φ = 98° from x", "electrons_part_pm_per_V": 6.69, "ions_part_pm_per_V": 0.34, "clamped_permittivity_along_the_field": 12.1, "vibrations_that_give_most": [{"frequency_cm-1": 277, "part_pm_per_V": 0.27, "kinetic_energy": "82% on S and 14% on Cu"}, {"frequency_cm-1": 173, "part_pm_per_V": 0.17, "kinetic_energy": "53% on Te and 40% on Zn"}]}, "r_pm_per_V": {"r42": -5.77, "r23": -5.29, "r13": 2.86, "r51": 1.95, "r33": -1.86, "r53": 1.6, "r31": 1.38, "r21": 0.75, "r11": 0.74, "r62": 0.6}, "electrons_parts_pm_per_V": {"r42": -5.35, "r23": -5.56, "r13": 2.78, "r51": 2.47, "r33": -1.85, "r53": 1.22}, "ions_parts_pm_per_V": {"r42": -0.42, "r23": 0.26, "r13": 0.08, "r51": -0.52, "r33": -0.01, "r53": 0.38}, "refractive_indices_for_light_polarised": {"at θ = 87° from z and φ = 180° from x": 3.049, "along b": 3.174, "at θ = 3° from z and φ = 0° from x": 3.235}}, "structure": {"cell": {"a": 8.15, "b": 8.236, "c": 7.008, "beta": 124.71}, "sites": [["Cu", "4b", 0, 0.2234, 0], ["Zn", "2a", 0.4683, 0, 0.4627], ["Si", "2a", 0.0046, 0, 0.4626], ["Te", "2a", 0.6222, 0, 0.2084], ["Te", "4b", 0.12, 0.2422, 0.7334], ["S", "2a", 0.1074, 0, 0.2331]], "relaxed_in": "r²SCAN", "starting_structure": "a calculated one from the Open Quantum Materials Database"}, "ground_state": {"method": "r²SCAN", "program": "dft", "energy_above_hull_meV_per_atom": 48, "magnetic_order": "none"}, "notes_on_the_results": {"notes": ["The electrons' response keeps r²SCAN's own gap, which is about 0.6 eV on its k-mesh, though a mesh can miss the band edges. The cell is clamped, as above its acoustic resonances, so the part that a piezoelectric strain adds is left out.", "The product n³r is largest for about the same light and field as r.", "The ratio of n³r to the clamped permittivity along the field is largest for about the same light and field as r."]}, "run_times": {"this_property": ["r²SCAN DFPT Raman tensors and χ⁽²⁾ with their ground state (8 atoms, 4×4×4 k-mesh, 294-point k-mesh for the density and further k-points of its own for the field's response): 14 min on 16 vCPUs (AMD EPYC).", "r²SCAN DFPT Γ-point phonons, permittivity and Born charges with their ground state (8 atoms, 200 k-points, further k-points of its own for the field's response): 2.2 min on 16 vCPUs (AMD EPYC).", "Together these used 4.3 vCPU-hours."]}}